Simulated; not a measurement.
{"formula": "Zr2Pd2Bi", "space_group": "P4/mbm", "property": "Bader charges", "method": {"name": "r²SCAN, with Bader's analysis of the density", "program": "our DFT code", "known_error": "In our tests on over 100 crystals, our DFT code's and VASP's mean charges of an element differed by 0.01 e in the median, and by about 0.3 e at most, in perchlorates, where our DFT code's match a calculation with all the electrons."}, "notes": ["A Bader charge is not an oxidation state: in a salt it's usually smaller, and in an alloy it also counts how the atoms share the space.", "Our own script averages the atoms' charges, and gives any maximum of the density on a bond between two like atoms of a non-metal or metalloid to those atoms.", "Electrons between the atoms, as in an electride, count as an atom's unless the density has a maximum there.", "The values leave out spin–orbit coupling."], "values": {"mean_charges_e": {"Zr": 1.63, "Pd": -1.38, "Bi": -0.49}, "mean_basin_volumes_Å3": {"Zr": 15.0, "Pd": 21.9, "Bi": 27.3}}, "structure": {"cell": {"a": 7.389, "c": 3.699}, "sites": [["Zr", "4g", 0.1652, 0.6652, 0], ["Pd", "4h", 0.3721, 0.8721, 0.5], ["Bi", "2b", 0, 0, 0.5]], "relaxed_in": "r²SCAN", "starting_structure": "a calculated one from the Alexandria database"}, "ground_state": {"method": "r²SCAN", "program": "our DFT code", "energy_above_hull_meV_per_atom": 108, "magnetic_order": "none"}, "run_times": {"this_property": ["Our DFT code, r²SCAN single point with Bader charges (10 atoms, 448 k-points): 26 s on 4 vCPUs (AMD EPYC)."]}}